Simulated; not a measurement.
{"formula": "Ni2V2O7", "space_group": "P2_1/c", "property": "band gap", "method": {"name": "HSE06, without phonons or spin–orbit coupling", "program": "dft", "known_error": "In our tests on 44 magnetic insulators of 3d metals, HSE06 missed the measured gap, mostly an edge of absorption, by 0.7 eV on average, and was usually too wide."}, "notes": ["Excitations within a partly filled d shell can absorb light far below this gap.", "Coordinates of k are in the reciprocal axes of the conventional cell.", "The remaining notes are on the crystal's structure and ground state.", "r²SCAN+U can choose the wrong magnetic order, or give one to a crystal that really has none."], "caution": "The crystal's structure or ground state is in some doubt; see the notes after the results.", "structure": {"cell": {"a": 6.533, "b": 8.295, "c": 9.36, "beta": 99.97}, "sites": [["Ni", "4e", 0.1464, 0.1215, 0.4633], ["Ni", "4e", 0.3035, 0.1127, 0.1792], ["V", "4e", 0.1942, 0.0191, 0.8128], ["V", "4e", 0.3621, 0.7404, 0.0314], ["O", "4e", 0.0282, 0.0836, 0.2477], ["O", "4e", 0.1466, 0.6206, 0.9932], ["O", "4e", 0.1692, 0.1308, 0.9599], ["O", "4e", 0.2558, 0.1416, 0.6813], ["O", "4e", 0.3207, 0.6257, 0.6519], ["O", "4e", 0.3962, 0.6305, 0.3762], ["O", "4e", 0.4272, 0.1261, 0.3949]], "relaxed_in": "r²SCAN+U (U = 2.4 eV on Ni and 1 eV on V)", "starting_structure": "a measured one from the Crystallography Open Database"}, "values": {"band_gap_eV": 3.84, "gap_type": "direct", "valence_top_at": "zone-boundary point k = (0, 0, 0.5)", "conduction_bottom_at": "zone-boundary point k = (0, 0, 0.5)", "least_direct_gap_eV": 3.84, "sizes_of_the_largest_moments_within_atomic_spheres_μB": {"Ni": 1.71}}, "ground_state": {"method": "r²SCAN+U", "program": "dft", "energy_above_hull_meV_per_atom": 0, "band_gap_eV": 2.82, "magnetic_order": "antiferromagnetic", "kind_of_order_is_decided_in_this_method": false}, "notes_on_the_results": {"notes": ["The remaining notes are on the crystal's structure and ground state.", "The magnetic order is undecided, since the lowest states are too close to rank with confidence."]}, "run_times": {"this_property": ["HSE06 single point with band energies (44 atoms, 16 k-points, bands at 1 k-point, spin-polarised): 7.9 min on 32 vCPUs (AMD EPYC)."]}}